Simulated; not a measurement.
{"formula": "Rb2Hg2PdCl8", "space_group": "C2/m", "property": "refractive index and optical absorption", "method": {"name": "r²SCAN+rVV10 by independent particles, moved to HSE06's gap, without excitons, local fields, phonons or spin–orbit coupling", "program": "dft", "known_error": "In our tests on 54 crystals with direct gaps over 1.2 eV, it missed the refractive index measured below the gap by 3% on average, while Abbe numbers were about a quarter too high, and absorption near the edge was often only half the measured."}, "notes": ["If p, d or f levels of Hg form a band edge, spin–orbit coupling mixes them, which can brighten a weak or forbidden transition, though not one that parity forbids, and can shrink the spread between polarisations.", "If this gap lies between the filled and the empty d levels of Pd, excitations within that shell can absorb light far below it.", "The onsets share the error of HSE06's gap. We have no test on such crystals, and in our tests on nine compounds of Pd, Pt or Ir without moments, none an oxide, fluoride or chloride, HSE06 missed the measured gap by 0.3 eV on average, either way.", "Coordinates of k are in the reciprocal axes of the conventional cell.", "The remaining notes are on the crystal's structure and ground state.", "In our tests on compounds of Rh, Ir, Pd, Pt or Au with oxygen or a halogen, the gap in r²SCAN+rVV10 was typically 30 to 50% narrower than HSE06's, which may itself be too wide."], "caution": "Some of these results are doubtful; see the notes after them.", "values": {"refractive_index_at_long_wavelengths": 1.86, "electronic_permittivity": 3.46, "refractive_index_at_589_nm": 1.9, "refractive_index_at_589_nm_by_polarisation": {"at 17° from c": 1.81, "along b": 1.86, "at 36° from a": 2.04}, "birefringence_at_long_wavelengths": 0.21, "birefringence_at_589_nm": 0.233, "abbe_number": 26, "onset_of_direct_absorption_at_1_per_μm_eV": 4.01, "onset_above_band_gap_eV": 0.72, "onset_of_direct_absorption_at_10_per_μm_eV": 4.6, "direct_absorption_at_589_nm_per_μm": 0, "efficiency_of_an_ideal_solar_cell_0.5_μm_thick_by_direct_absorption_percent": 1.0}, "structure": {"cell": {"a": 11.426, "b": 6.698, "c": 9.665, "beta": 109.36}, "sites": [["Rb", "4i", 0.3969, 0, 0.172], ["Hg", "4i", 0.1335, 0, 0.4015], ["Pd", "2a", 0, 0, 0], ["Cl", "4i", 0.0844, 0, 0.6937], ["Cl", "4i", 0.3503, 0, 0.5051], ["Cl", "8j", 0.1341, 0.2412, 0.1361]], "relaxed_in": "r²SCAN+rVV10", "starting_structure": "a calculated one from the Materials Project"}, "ground_state": {"method": "r²SCAN+rVV10", "program": "dft", "energy_above_hull_meV_per_atom": 0, "magnetic_order": "none"}, "notes_on_the_results": {"notes": ["Every transition is moved up by 1.34 eV, which makes the least direct gap 3.31 eV, as in HSE06. The band gap in HSE06 is 3.29 eV, and without phonons nothing is absorbed between the two.", "The transition across r²SCAN+rVV10's least direct gap, at a point near k = (0.28, 0.49, −0.01), is forbidden or nearly so: its Kane energy 2|p|²/m is under 0.01 eV. The first transition at that point whose mean Kane energy is 1 eV or more lies 2.40 eV higher.", "Direct absorption that is under 1 per μm, but can still matter in a thick piece, begins at the least direct gap of 3.31 eV.", "Some polarisation reaches 1 per μm at 3.34 eV, but from 3.52 to 3.86 eV none does, and only at 4.50 eV do they all. The first polarisation lies at 47° from c and the last along b, 90° apart. In between, the strongest absorption falls back to 0.80 per μm, at 3.59 eV.", "Up to 10 eV, the mean ε₂, smoothed, has peaks of 2.5 at 5.0 eV, 3.1 at 6.2 eV, 3.9 at 7.6 eV and 3.6 at 9.2 eV.", "A weaker band lies below the main absorption, and the onset at 1 per μm may be either's."]}, "run_times": {"this_property": ["HSE06 single point with band energies (13 atoms, 30 k-points, bands at 7 k-points): 26 s on 16 vCPUs (AMD EPYC).", "r²SCAN+rVV10 single point with independent-particle optics, 2 runs (13 atoms, 63 k-points): 36 s (1 k-point for the optics, 29 empty bands) and 7.1 min (68 empty bands) on 4 vCPUs (AMD EPYC).", "Together these used 38 vCPU-minutes."]}}